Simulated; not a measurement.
{"formula": "Sr6(BP4O16)(PO4)", "space_group": "I-4c2", "property": "band gap under pressure", "method": {"name": "r²SCAN, from cells of slightly less and more volume with the shape and atoms relaxed, at 0 K", "program": "dft", "known_error": "In our tests of r²SCAN on nine mostly stiff crystals without moments, the gap's dE/d ln V was on average 1.0 eV from the measured one and its dE/dP 7 meV per GPa, though a soft crystal's error per GPa can be many times that."}, "notes": ["The remaining notes are on the crystal's structure and ground state.", "The gap in r²SCAN is typically 20 to 30% too narrow, by our tests."], "structure": {"cell": {"a": 9.775, "c": 19.066}, "sites": [["Sr", "8e", 0.2209, 0.2209, 0.25], ["Sr", "16i", 0.0067, 0.3002, 0.0852], ["B", "4b", 0, 0, 0], ["P", "4c", 0, 0.5, 0.25], ["P", "16i", 0.0231, 0.2051, 0.9014], ["O", "16i", 0.0113, 0.3352, 0.4436], ["O", "16i", 0.0295, 0.3705, 0.7059], ["O", "16i", 0.0783, 0.0987, 0.9594], ["O", "16i", 0.0975, 0.1427, 0.3637], ["O", "16i", 0.1495, 0.2285, 0.8571]], "relaxed_in": "r²SCAN", "starting_structure": "a measured one from the Crystallography Open Database"}, "values": {"gap_slope_with_pressure_meV_per_GPa": 59.8, "gap_slope_with_log_volume_eV": -4.43, "least_direct_gap_slope_with_log_volume_eV": -4.0, "hydrostatic_bulk_modulus_GPa": 74.1}, "ground_state": {"method": "r²SCAN", "program": "dft", "energy_above_hull_meV_per_atom": 7, "band_gap_eV": 5.48, "magnetic_order": "none"}, "notes_on_the_results": {"notes": ["With 2% less and more volume (steps of 0.02 in ln V), and the shape and atoms relaxed, the pressure changes by +1.56 and −1.41 GPa, which is a bulk modulus of 74.1 GPa. Each 1% of volume changes a by 0.37% and c by 0.26%.", "The r²SCAN gap changes by +87 meV when squeezed and by −90 meV when stretched, so dE/d ln V is −4.43 eV and dE/dP is 59.8 meV per GPa.", "The least direct gap changes by +79 meV when squeezed and by −81 meV when stretched, so its dE/d ln V is −4.00 eV and its dE/dP is 54.0 meV per GPa."]}, "run_times": {"this_property": ["r²SCAN relaxation in a fixed cell, 5 runs (64 atoms, 75 k-points): from 51 s (1 step) to 2.5 min (6 steps) on 16 vCPUs, summing to 8.7 min.", "r²SCAN single point with band energies, 3 runs (64 atoms, 16 k-points, bands at 26 k-points): 49 to 52 s each on 16 vCPUs (AMD EPYC), summing to 2.5 min.", "Together these used 3.0 vCPU-hours."]}}